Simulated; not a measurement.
{"series": "Wet etching by water, with 2 further water molecules: Si(OH)₃ bound to a bridging C", "what_changes": "the group that leaves", "about": "These values are gathered from the members' own records, and the series may have further members that aren't given here. A pair of members is compared in the methods that have both. The methods disagree on it if two put it in opposite orders, each by more than any stated margin, and it's otherwise too close to tell if one is within that margin. Signs are counted likewise. A percentage is null where the mean size is within the margin. Agreement between methods doesn't show that they're right.", "quantities": [{"quantity": "the free-energy barrier at 25 °C, in kJ/mol, as the largest rise from the separate reactants, their complex or an intermediate", "methods_and_checks": ["Each cluster is a free molecule, whose name gives the bond that breaks after a dash, or as atoms 1 and 2 of its SMILES, and one step's rate isn't a film's etch rate. The functionals' values are def2-TZVPD single points by PySCF 2.15.1, in SMD water unless another continuum is named, on B3LYP-D4's structures, which a learned potential proposed, and with B3LYP-D4's vibrations. Any CCSD(T) is Psi4 1.11's DLPNO, with MP2's correction to the basis limit and ωB97M-V's solvation. The separate reactants are the cluster alone, and the etchant with its waters, each at 1 mol/L but for water, which is pure. Every method's barrier is along the path whose top is the lowest found by ωB97M-V, though it may start from a minimum beside that path, and every method's highest free energy is on that same path, which needn't be the lowest by the other methods. These calculations missed their check against measurements. ωB97M-V's barriers are 13 kJ/mol (17%) off on average for molecules in water, and order 49 of 53 clearly different pairs rightly, but its differences are about as far off as the measured ones are large. Against films' etch rates it's 27 kJ/mol (30%) off for Si, Ge and their compounds, and 44 (54%) too low for metals' oxides. It orders only 24 of 35 clear pairs of films rightly, and wrongly makes nitride faster than silica in dilute HF, and Ge slower than Si in H₂O₂."], "members": [{"member": "Si(OH)₃–CH₃", "note": "Direct.", "ωB97M-V": 216.3, "PBE0-D3(BJ)": 207.1, "r²SCAN-D4": 192.0, "LC-ωPBE-D3(BJ)": 216.2, "CCSD(T)": 229.5, "ωB97M-V in C-PCM": 222.8}, {"member": "Si(OH)₃–CH₂SiH₃", "note": "Direct.", "ωB97M-V": 191.4, "PBE0-D3(BJ)": 182.5, "r²SCAN-D4": 172.3, "LC-ωPBE-D3(BJ)": 201.8, "CCSD(T)": 202.6, "ωB97M-V in C-PCM": 197.4}], "agreement": {"margin": 4.0, "all methods": {"on_each_member's_sign": {"agree": 2, "disagree": 0}, "on_each_pair's_order": {"agree": 1, "disagree": 0}}, "PBE0-D3(BJ) against ωB97M-V": {"on_each_member's_sign": {"agree": 2, "disagree": 0}, "on_each_pair's_order": {"agree": 1, "disagree": 0}, "mean_difference": -9.05, "mean_absolute_difference_as_percent_of_the_mean_size": 4.4, "mean_absolute_difference_in_changes_between_members_as_percent_of_their_mean_size": 1.2}, "r²SCAN-D4 against ωB97M-V": {"on_each_member's_sign": {"agree": 2, "disagree": 0}, "on_each_pair's_order": {"agree": 1, "disagree": 0}, "mean_difference": -21.7, "mean_absolute_difference_as_percent_of_the_mean_size": 10.6, "mean_absolute_difference_in_changes_between_members_as_percent_of_their_mean_size": 20.9}, "LC-ωPBE-D3(BJ) against ωB97M-V": {"on_each_member's_sign": {"agree": 2, "disagree": 0}, "on_each_pair's_order": {"agree": 1, "disagree": 0}, "mean_difference": 5.15, "mean_absolute_difference_as_percent_of_the_mean_size": 2.6, "mean_absolute_difference_in_changes_between_members_as_percent_of_their_mean_size": 42.2}, "CCSD(T) against ωB97M-V": {"on_each_member's_sign": {"agree": 2, "disagree": 0}, "on_each_pair's_order": {"agree": 1, "disagree": 0}, "mean_difference": 12.2, "mean_absolute_difference_as_percent_of_the_mean_size": 6.0, "mean_absolute_difference_in_changes_between_members_as_percent_of_their_mean_size": 8.0}, "ωB97M-V in C-PCM against ωB97M-V": {"on_each_member's_sign": {"agree": 2, "disagree": 0}, "on_each_pair's_order": {"agree": 1, "disagree": 0}, "mean_difference": 6.25, "mean_absolute_difference_as_percent_of_the_mean_size": 3.1, "mean_absolute_difference_in_changes_between_members_as_percent_of_their_mean_size": 2.0}}}, {"quantity": "the path's highest free energy above the separate reactants at 25 °C, in kJ/mol", "methods_and_checks": ["Each cluster is a free molecule, whose name gives the bond that breaks after a dash, or as atoms 1 and 2 of its SMILES, and one step's rate isn't a film's etch rate. The functionals' values are def2-TZVPD single points by PySCF 2.15.1, in SMD water unless another continuum is named, on B3LYP-D4's structures, which a learned potential proposed, and with B3LYP-D4's vibrations. Any CCSD(T) is Psi4 1.11's DLPNO, with MP2's correction to the basis limit and ωB97M-V's solvation. The separate reactants are the cluster alone, and the etchant with its waters, each at 1 mol/L but for water, which is pure. Every method's barrier is along the path whose top is the lowest found by ωB97M-V, though it may start from a minimum beside that path, and every method's highest free energy is on that same path, which needn't be the lowest by the other methods. These calculations missed their check against measurements. ωB97M-V's barriers are 13 kJ/mol (17%) off on average for molecules in water, and order 49 of 53 clearly different pairs rightly, but its differences are about as far off as the measured ones are large. Against films' etch rates it's 27 kJ/mol (30%) off for Si, Ge and their compounds, and 44 (54%) too low for metals' oxides. It orders only 24 of 35 clear pairs of films rightly, and wrongly makes nitride faster than silica in dilute HF, and Ge slower than Si in H₂O₂."], "members": [{"member": "Si(OH)₃–CH₃", "ωB97M-V": 216.3, "PBE0-D3(BJ)": 207.1, "r²SCAN-D4": 192.0, "LC-ωPBE-D3(BJ)": 216.2, "CCSD(T)": 229.5, "ωB97M-V in C-PCM": 222.8}, {"member": "Si(OH)₃–CH₂SiH₃", "ωB97M-V": 191.4, "PBE0-D3(BJ)": 182.5, "r²SCAN-D4": 172.3, "LC-ωPBE-D3(BJ)": 201.8, "CCSD(T)": 202.6, "ωB97M-V in C-PCM": 197.4}], "agreement": {"margin": 4.0, "all methods": {"on_each_member's_sign": {"agree": 2, "disagree": 0}, "on_each_pair's_order": {"agree": 1, "disagree": 0}}, "PBE0-D3(BJ) against ωB97M-V": {"on_each_member's_sign": {"agree": 2, "disagree": 0}, "on_each_pair's_order": {"agree": 1, "disagree": 0}, "mean_difference": -9.05, "mean_absolute_difference_as_percent_of_the_mean_size": 4.4, "mean_absolute_difference_in_changes_between_members_as_percent_of_their_mean_size": 1.2}, "r²SCAN-D4 against ωB97M-V": {"on_each_member's_sign": {"agree": 2, "disagree": 0}, "on_each_pair's_order": {"agree": 1, "disagree": 0}, "mean_difference": -21.7, "mean_absolute_difference_as_percent_of_the_mean_size": 10.6, "mean_absolute_difference_in_changes_between_members_as_percent_of_their_mean_size": 20.9}, "LC-ωPBE-D3(BJ) against ωB97M-V": {"on_each_member's_sign": {"agree": 2, "disagree": 0}, "on_each_pair's_order": {"agree": 1, "disagree": 0}, "mean_difference": 5.15, "mean_absolute_difference_as_percent_of_the_mean_size": 2.6, "mean_absolute_difference_in_changes_between_members_as_percent_of_their_mean_size": 42.2}, "CCSD(T) against ωB97M-V": {"on_each_member's_sign": {"agree": 2, "disagree": 0}, "on_each_pair's_order": {"agree": 1, "disagree": 0}, "mean_difference": 12.2, "mean_absolute_difference_as_percent_of_the_mean_size": 6.0, "mean_absolute_difference_in_changes_between_members_as_percent_of_their_mean_size": 8.0}, "ωB97M-V in C-PCM against ωB97M-V": {"on_each_member's_sign": {"agree": 2, "disagree": 0}, "on_each_pair's_order": {"agree": 1, "disagree": 0}, "mean_difference": 6.25, "mean_absolute_difference_as_percent_of_the_mean_size": 3.1, "mean_absolute_difference_in_changes_between_members_as_percent_of_their_mean_size": 2.0}}}, {"quantity": "the free energy of the whole reaction with the neutral reagent, between separate molecules with no explicit water at 25 °C, in kJ/mol", "methods_and_checks": ["Each cluster is a free molecule, whose name gives the bond that breaks after a dash, or as atoms 1 and 2 of its SMILES, and one step's rate isn't a film's etch rate. The functionals' values are def2-TZVPD single points by PySCF 2.15.1, in SMD water unless another continuum is named, on B3LYP-D4's structures, which a learned potential proposed, and with B3LYP-D4's vibrations. Any CCSD(T) is Psi4 1.11's DLPNO, with MP2's correction to the basis limit and ωB97M-V's solvation. The separate reactants are the cluster alone, and the etchant with its waters, each at 1 mol/L but for water, which is pure.", "Against eight measured equilibria, ωB97M-V's net reactions are 28 kJ/mol (109%) too favourable for the four in which HF replaces a borate's OH, and 6 (47%) off on average for the rest."], "members": [{"member": "Si(OH)₃–CH₃", "ωB97M-V": -99.2, "PBE0-D3(BJ)": -93.7, "r²SCAN-D4": -103.7, "LC-ωPBE-D3(BJ)": -94.5, "CCSD(T)": -100.1, "ωB97M-V in C-PCM": -107.6}, {"member": "Si(OH)₃–CH₂SiH₃", "ωB97M-V": -95.7, "PBE0-D3(BJ)": -90.2, "r²SCAN-D4": -100.4, "LC-ωPBE-D3(BJ)": -89.5, "CCSD(T)": -96.1, "ωB97M-V in C-PCM": -101.7}], "agreement": {"margin": 4.0, "all methods": {"on_each_member's_sign": {"agree": 2, "disagree": 0}, "on_each_pair's_order": {"agree": 0, "disagree": 0, "too_close_to_tell": 1}}, "PBE0-D3(BJ) against ωB97M-V": {"on_each_member's_sign": {"agree": 2, "disagree": 0}, "on_each_pair's_order": {"agree": 0, "disagree": 0, "too_close_to_tell": 1}, "mean_difference": 5.5, "mean_absolute_difference_as_percent_of_the_mean_size": 5.6, "mean_absolute_difference_in_changes_between_members_as_percent_of_their_mean_size": null}, "r²SCAN-D4 against ωB97M-V": {"on_each_member's_sign": {"agree": 2, "disagree": 0}, "on_each_pair's_order": {"agree": 0, "disagree": 0, "too_close_to_tell": 1}, "mean_difference": -4.6, "mean_absolute_difference_as_percent_of_the_mean_size": 4.7, "mean_absolute_difference_in_changes_between_members_as_percent_of_their_mean_size": null}, "LC-ωPBE-D3(BJ) against ωB97M-V": {"on_each_member's_sign": {"agree": 2, "disagree": 0}, "on_each_pair's_order": {"agree": 0, "disagree": 0, "too_close_to_tell": 1}, "mean_difference": 5.45, "mean_absolute_difference_as_percent_of_the_mean_size": 5.6, "mean_absolute_difference_in_changes_between_members_as_percent_of_their_mean_size": null}, "CCSD(T) against ωB97M-V": {"on_each_member's_sign": {"agree": 2, "disagree": 0}, "on_each_pair's_order": {"agree": 0, "disagree": 0, "too_close_to_tell": 1}, "mean_difference": -0.65, "mean_absolute_difference_as_percent_of_the_mean_size": 0.7, "mean_absolute_difference_in_changes_between_members_as_percent_of_their_mean_size": null}, "ωB97M-V in C-PCM against ωB97M-V": {"on_each_member's_sign": {"agree": 2, "disagree": 0}, "on_each_pair's_order": {"agree": 0, "disagree": 0, "too_close_to_tell": 1}, "mean_difference": -7.2, "mean_absolute_difference_as_percent_of_the_mean_size": 7.4, "mean_absolute_difference_in_changes_between_members_as_percent_of_their_mean_size": null}}}]}